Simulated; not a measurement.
{"formula": "V5RuGe2", "space_group": "P-4m2", "property": "relaxed structure and formation energy", "method": {"name": "r²SCAN", "program": "dft", "known_error": "On alloys and other crystals with few anions or none in our tests, it missed measured formation enthalpies by 0.05 eV per atom and volumes by 1.5% on average. Its competing phases and elements may have used any of our builds. Put on one zero, their energies agreed within 0.13 meV per atom in nine of ten, but about one magnetic run in fifty ended in another state."}, "notes": ["A learned potential took the relaxation's first steps, and DFT finished it. No distortion of lower symmetry was looked for, except any that an order of spins or orbitals brings, so the crystal may be unstable against one.", "The hull is built from a list of measured and predicted phases of these elements, in the same method. Most of those were relaxed by a learned potential and then loosely by DFT, which in a few left the potential's cell as it was.", "In our tests the cohesive energies of 22 transition metals missed by 0.4 eV per atom on average, and a compound carries its elements' errors in proportion.", "The states at the Fermi level are averaged over about 0.1 eV.", "A label such as V1 counts that element's sites, in the structure's order.", "The formation energy is relative to bcc V, hcp Ru and diamond Ge.", "Our list of phases has no other structure of this formula, so none was compared."], "values": {"formation_energy_eV_per_atom": -0.476, "energy_above_hull_meV_per_atom": 0, "cohesive_energy_eV_per_atom": 5.15, "band_gap_eV": 0.0, "states_at_fermi_level_per_eV_per_atom": 0.52, "unenhanced_sommerfeld_coefficient_mJ_per_K2_per_mol_of_atoms": 1.21, "density_g_per_cm3": 7.9, "volume_Å3_per_atom": 13.17, "magnetic_order": "none", "dimensions_of_bonding": 3, "is_polar": false, "nearest_neighbours_Å": {"V–V": 2.34, "V–Ru": 2.38, "V–Ge": 2.62}, "neighbours": {"V1": "2 Ru at 2.38 Å (180° apart), 4 Ge at 2.62 Å and 8 V at 2.89 Å", "V2": "8 V (2 at 2.34 to 2.37 and 6 at 2.89 to 2.90 Å), 4 Ge (1 at 2.62, 2 at 2.63 and 1 at 2.69 Å) and 2 Ru at 2.89 Å", "Ru": "10 V (2 at 2.38 and 8 at 2.89 Å) and 4 Ge at 2.65 Å", "Ge": "10 V (4 at 2.62, 4 at 2.63 and 2 at 2.69 Å) and 2 Ru at 2.65 Å [icosahedron]"}, "lowest_mixture_of_other_formulas": [{"formula": "V3Ge", "space_group": "Pm-3n", "share_of_atoms": 0.5, "formation_energy_eV_per_atom": -0.384, "structure_is_from": "the Materials Project"}, {"formula": "V2RuGe", "space_group": "Ama2", "share_of_atoms": 0.5, "formation_energy_eV_per_atom": -0.443, "structure_is_by_analogy": true}], "energy_above_that_mixture_meV_per_atom": -62}, "structure": {"cell": {"a": 4.706, "c": 4.758}, "sites": [["V", "1a", 0, 0, 0], ["V", "4k", 0.2513, 0.5, 0.2496], ["Ru", "1d", 0, 0, 0.5], ["Ge", "2g", 0, 0.5, 0.758]], "relaxed_in": "r²SCAN", "before_relaxation": {"source": "a guess, made by putting other elements into another crystal's structure, and relaxing or resizing it with learned potentials", "space_group": "P-4m2", "cell": {"a": 4.712, "c": 4.761}, "sites": [["V", "1a", 0, 0, 0], ["V", "4k", 0.2525, 0.5, 0.2522], ["Ru", "1d", 0, 0, 0.5], ["Ge", "2g", 0, 0.5, 0.7577]]}}, "notes_on_the_results": {"notes": ["The relaxed crystal is itself among the listed phases, one built by analogy with a form of V₅MoGe₂.", "No lower state came from starting with parallel or opposed spins."]}, "run_times": {"relaxation_and_ground_state": ["The learned potential PET-OMat, first guess at the structure, which DFT may not use (8 atoms): 7 s on 4 vCPUs (Intel Xeon).", "r²SCAN single point, 10 runs: from 10 s (8 atoms, 288 k-points, light settings) to 40 s (16 atoms, 144 k-points, spin-polarised, light settings) on 4 vCPUs (AMD EPYC), summing to 3.7 min.", "r²SCAN single point (16 atoms, 144 k-points, spin-polarised, light settings): 12 s on 16 vCPUs (AMD EPYC).", "r²SCAN relaxation (8 atoms, 360 k-points, 6 steps): 20 s on 4 vCPUs (AMD EPYC).", "r²SCAN single point with band energies (8 atoms, 392 k-points, bands at 207 k-points): 22 s on 4 vCPUs (AMD EPYC).", "Together these used 21 vCPU-minutes."]}}